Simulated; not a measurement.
{"material": "Ruddlesden–Popper Sr₃Ti₂O₇ with 2 Hf for Ti in 2 formula units, in the lowest arrangement found, stress-free", "wanted": "its permittivity, soft modes and gap, as a capacitor's dielectric", "series": ["Ruddlesden–Popper Sr₃Ti₂O₇ with 2 M for Ti in 2 formula units, in the lowest arrangement found, stress-free: M changes", "Ruddlesden–Popper Sr₃Ti₂O₇ with n times 1 Hf for Ti, in the lowest arrangement found, stress-free: the share changes"], "method": "Plane-wave PAW DFT in VASP 6.6.1 (a patched build, r10), at 0 K and without spin, in a neutral periodic cell, Sr₆Ti₂Hf₂O₁₄. It has a cutoff of 600 eV, mostly the GW potentials, a correction for Pulay stress, and 16 k-points, moved a quarter of a step off Γ. The learned potential PET-MAD relaxed all 3 distinct arrangements of the added and missing atoms. It then searched for distortions from 40 shaken starts, and PBEsol relaxed its lowest 3 minima and went on from the lowest. As the cell repeats, its added Hf atoms form endless sheets of sites under 4 Å apart. Each functional relaxed the atoms and the lattice itself, and went on downhill wherever a vibration at Γ was unstable, alone or with a strain, whose stiffness was taken from the learned potential. So only distortions with this cell's period were tried. Force constants are by central differences: along all 69 directions in PBEsol, and along the soft and polar ones (20 in r²SCAN+rVV10 and 17 in the LDA) in the others, with PBEsol's between the rest. Optical permittivities and Born charges are by perturbation theory, which VASP doesn't have for meta-GGAs. So each permittivity that is labelled r²SCAN+rVV10 has that functional's structure and forces, but PBEsol's optical part and Born charges on that structure. For fields of 1 MV/cm, the atoms are relaxed at fixed strain under the field's forces on their zero-field Born charges, with the symmetry that the field leaves. Gaps are on a finer mesh through Γ. A hybrid's is for the r²SCAN+rVV10 structure, as PBEsol's gap there plus the hybrid's change from it on a coarse mesh. The dielectric-dependent hybrid is PBE0 with its share of exact exchange set to 1 over PBEsol's mean optical permittivity there.", "definitions": "Permittivities are relative and at fixed strain, for one domain with classical ions at 0 K, and have no part from moving walls, hopping defects or carriers. a, b and c are the conventional axes of the ideal Ruddlesden–Popper structure, as this cell deforms them. Where it shears them, values along a, b and c are along the three perpendicular directions that lie nearest to them. A mean is a third of the trace. A numerical range is for every force constant being 0.1 eV/Å² stiffer or softer, and a permittivity is given as over a value where a direction that carries a dipole is too flat to resolve. The permittivity between two fields is the change in electric displacement over the change in field, each applied to the relaxed cell. An axis's soft mode is the lowest transverse vibration that gives at least a tenth of the ions' permittivity along it, or else the one that gives most. Where several give about a tenth, a slight change in the forces can change which that is. A negative frequency is an imaginary one. A polar distortion is one that allows a polarisation which the ions on their ideal sites wouldn't, and may be only a dopant's off-centring. Shifts are from the nearest ideal sites, less the anions' mean shift. Their polarisation has no part from the electrons, and includes that of the atoms that move around a dopant or vacancy, which isn't ferroelectricity. Space groups hold within 0.012 Å, and coordinations are Hoppe's effective ones. A cell's framework is the bonds of the cations on Ti's sites, up to 1.3 times each one's mean length. The cell counts as its phase while it keeps most of the ideal framework's bonds, gains few others, and keeps roughly its shape, so it may be tilted, distorted, or rebuilt around a dopant.", "known_errors": ["Against measurements, where the first method is judged by marks that were set beforehand. In these checks alone, a cell with any polar distortion counts as having a 1/ε of 0, since none of the measured crystals is ferroelectric.", "1/ε of titanates and KTaO₃ at room temperature, in r²SCAN+rVV10, PBEsol and the LDA: 5 values are off by a mean 46%, 61% and 32%, or with signs −43%, −61% and −12% (mark 20%). That misses. Scored again afterwards, with each polar cell's own permittivity: 5 values are off by a mean 36%, 42% and 32%, or with signs −33%, −41% and −12%.", "1/ε of rutile, titanates and BaZrO₃ under 50 K, in r²SCAN+rVV10, PBEsol and the LDA: 6 values are off by a mean 32%, 49% and 31%, or with signs −27%, −49% and −2.7% (mark 20%). That misses.", "1/ε between undoped oxides or their axes, in r²SCAN+rVV10, PBEsol and the LDA: 20 changes are off by 23%, 24% and 26% of their mean size (mark 50%); the sign is right in 20, 20 and 20 of 20 (mark 80%). That passes. Scored again afterwards, with each polar cell's own permittivity: 20 changes are off by 24%, 26% and 26% of their mean size; the sign is right in 20, 19 and 20 of 20.", "1/ε with doping or alloying, in rutile, perovskites and MgO, where Al in rutile has only a sign, in r²SCAN+rVV10, PBEsol and the LDA: 7 changes are off by 132%, 122% and 136% of their mean size (mark 50%); the sign is right in 8, 5 and 7 of 10 (mark 80%). That misses. Scored again afterwards, with each polar cell's own permittivity: 7 changes are off by 62%, 72% and 63% of their mean size; the sign is right in 8, 6 and 7 of 10.", "Whether a crystal, alloy or strained film is ferroelectric when cold, in r²SCAN+rVV10, PBEsol and the LDA: it's right in 17, 15 and 17 of 19 (mark 80%). That passes.", "SrTiO₃'s permittivity between ±1 MV/cm at room temperature, from a fit that is probably extrapolated, and which of two directions in rutile a field lowers more, in r²SCAN+rVV10, PBEsol and the LDA: 1 value is off by 39%, 54% and 17%, or with signs 39%, 54% and 17% (mark 30%); the sign is right in 1, 1 and 1 of 1 (mark 100%). That misses.", "Undoped oxides' soft modes at room temperature, in r²SCAN+rVV10, PBEsol and the LDA: 11 values are off by a mean 17%, 27% and 15%, or with signs −14%, −27% and −9% (mark 15%). That misses.", "Undoped oxides' lattice constants at room temperature, in r²SCAN+rVV10, PBEsol and the LDA: 12 values are off by a mean 0.2%, 0.3% and 1.2%, or with signs −0.2%, −0.3% and −1.2% (mark 0.5%). That passes.", "Undoped oxides' optical permittivity, which for the first method is PBEsol's on its structure, in r²SCAN+rVV10, PBEsol and the LDA: 7 values are off by a mean 15%, 16% and 15%, or with signs 15%, 16% and 15% (mark 10%). That misses.", "Undoped oxides' gaps, mostly optical ones, in HSE06, the dielectric-dependent hybrid, r²SCAN+rVV10, PBEsol and the LDA: 18 values are off by a mean 8%, 6%, 29%, 42% and 40%, or with signs −2.6%, 3.0%, −29%, −42% and −40% (mark 10%); 11 changes are off by 38%, 20%, 38%, 48% and 43% of their mean size (mark 50%); the sign is right in 10, 11, 10, 9 and 10 of 11 (mark 80%). That passes.", "A ferroelectric cell's permittivity is that of one frozen domain. So a dopant or strain that makes it more polar can lower it here, and yet raise it at room temperature, by bringing the Curie point nearer. No such permittivity has a check against measurements.", "A finer k-mesh moved a soft mode's force constant by up to 0.1 eV/Å² in rutile, anatase and SrTiO₃, which is about 3% of a permittivity of 100, and 30% of one of 1,000. Equivalent axes can differ by as much. Four cases were repeated whole on finer meshes, which moved their gaps by under 1%.", "In the first 63 repeats in Quantum ESPRESSO, with other potentials, PBEsol's 1/ε differed by a median 3%. Soft crystals differed more: KTaO₃'s permittivity was about 330 here and 2,500 there, and BaO's 109 and 75.", "A doped cell is one arrangement, and not an average over them. So the arrangement, and the cell's shape, can decide the sign of a change, and of a trend with the share.", "The learned potential slightly favours polar forms. Of the first 135 cells that were searched again from another seed, two ended lower, by 1 and 4 meV per formula unit. "], "doubts": ["Some of these results are doubtful; see the notes after them."], "static_permittivity_along_a_b_c": {"r²SCAN+rVV10": [77.7, 77.7, 19.6], "PBEsol": [46.4, 46.4, 20.1], "LDA": [62.2, 62.2, 19.4]}, "mean_static_permittivity": {"r²SCAN+rVV10": 58.3, "PBEsol": 37.7, "LDA": 47.9}, "principal_static_permittivities": {"r²SCAN+rVV10": [19.6, 65.3, 90.1], "PBEsol": [20.0, 44.5, 48.4], "LDA": [19.3, 60.6, 63.9]}, "optical_permittivity_along_a_b_c": {"PBEsol on the r²SCAN+rVV10 structure": [4.77, 4.77, 4.72], "PBEsol": [4.69, 4.69, 4.67], "LDA": [4.79, 4.79, 4.73]}, "along b (the most polarisable axis in PBEsol)": {"static_permittivity's_numerical_range": {"r²SCAN+rVV10": [72.9, 83.3], "PBEsol": [44.6, 48.4], "LDA": [59.2, 65.6]}, "permittivity_between_fields_of_±1_MV_per_cm": {"r²SCAN+rVV10": 126, "PBEsol": 53.9, "LDA": 117}, "polarisation_gained_in_each_field_uC_per_cm2": {"r²SCAN+rVV10": [17.28, 4.85], "PBEsol": [5.73, 3.64], "LDA": [16.11, 4.35]}, "energy_stored_in_each_field_J_per_cm3": {"r²SCAN+rVV10": [3.89, 2.23], "PBEsol": [3.34, 1.77], "LDA": [8.71, 2.03]}}, "soft_mode_along_a_b_c_per_cm": {"r²SCAN+rVV10": [80, 80, 221], "PBEsol": [157, 157, 210], "LDA": [117, 117, 221]}, "its_share_of_the_ions'_permittivity": {"r²SCAN+rVV10": [0.12, 0.12, 0.17], "PBEsol": [0.15, 0.15, 0.17], "LDA": [0.15, 0.15, 0.14]}, "the_cell's_lowest_and_highest_optical_vibration_per_cm": {"PBEsol": [69, 835]}, "gap_eV": {"r²SCAN+rVV10": 2.6, "PBEsol": 2.41, "LDA": 2.23, "HSE06": 3.73, "dielectric-dependent hybrid": 4.11}, "dielectric-dependent_hybrid's_share_of_exact_exchange": 0.21, "space_group": {"r²SCAN+rVV10": "Cc, with a polar distortion", "PBEsol": "Cc, with a polar distortion", "LDA": "Cc, with a polar distortion"}, "a_b_c_A": {"r²SCAN+rVV10": [3.966, 3.966, 20.775], "PBEsol": [3.978, 3.978, 20.615], "LDA": [3.929, 3.929, 20.501]}, "angles_deg": {"r²SCAN+rVV10": [90.1, 89.9, 90.0], "PBEsol": [90.2, 89.8, 89.9], "LDA": [90.2, 89.8, 89.9]}, "volume_per_formula_unit_A3": {"r²SCAN+rVV10": 163.38, "PBEsol": 163.13, "LDA": 158.21}, "mean_polar_shift_of_Ti_along_a_b_c_A": {"r²SCAN+rVV10": [0.058, -0.058, 0.057], "PBEsol": [0.085, -0.085, 0.061], "LDA": [0.06, -0.06, 0.058]}, "polarisation_of_the_ions'_shifts_by_formal_charges_uC_per_cm2": {"r²SCAN+rVV10": 5.8, "PBEsol": 8.4, "LDA": 6.0}, "mean_angle_at_the_anions_that_join_octahedra_deg": {"r²SCAN+rVV10": 166.4, "PBEsol": 163.7, "LDA": 163.9}, "what_explains_them_in_r²SCAN+rVV10": {"by_element": {"Sr": {"mean_bond_A": 2.675, "shortest_bond_A": 2.445, "coordination": 8.4, "largest_shift_A": 0.16, "mean_PBEsol_born_charge_along_a_b_c_e": [2.41, 2.41, 2.73]}, "Ti": {"mean_bond_A": 1.962, "shortest_bond_A": 1.914, "coordination": 5.8, "largest_shift_A": 0.1, "mean_PBEsol_born_charge_along_a_b_c_e": [6.56, 6.56, 5.36]}, "Hf": {"mean_bond_A": 2.058, "shortest_bond_A": 2.038, "coordination": 6.0, "largest_shift_A": 0.04, "mean_PBEsol_born_charge_along_a_b_c_e": [5.7, 5.7, 5.59]}, "O": {"largest_shift_A": 0.49, "mean_PBEsol_born_charge_along_a_b_c_e": [-2.78, -2.78, -2.73]}}, "framework's_bonds": {"ideal": 24, "lost": 0, "new": 0}, "valence_edge": {"over_the_mean_potential_at_the_oxygen_cores_eV": 121.74, "elements'_shares": {"O": 0.97}}, "conduction_edge": {"over_the_mean_potential_at_the_oxygen_cores_eV": 124.34, "elements'_shares": {"Ti": 0.92, "O": 0.05}}}, "changes": {"from": "Ruddlesden–Popper Sr₃Ti₂O₇, stress-free", "1000 over the mean static permittivity": {"r²SCAN+rVV10": 7.3, "PBEsol": 19.4, "LDA": 9.7, "methods_agree_on_the_sign": "yes"}, "the permittivity between fields of ±1 MV/cm along the most polarisable axis": {"r²SCAN+rVV10": 13.0, "PBEsol": -82.1, "LDA": 11.0, "methods_agree_on_the_sign": "no"}, "the gap, in eV": {"r²SCAN+rVV10": 0.25, "PBEsol": 0.49, "LDA": 0.32, "HSE06": 0.26, "dielectric-dependent hybrid": 0.5, "methods_agree_on_the_sign": "yes"}}, "wholly_in_r²SCAN+rVV10": {"method": "The same structure and force constants, with r²SCAN+rVV10's own optical permittivity and Born charges, from finite fields on a k-mesh of their own. In tests in PBEsol, such meshes made the optical permittivity 2 to 3% too low.", "static_permittivity_along_a_b_c": [75.0, 75.0, 18.8], "optical_permittivity_along_a_b_c": [4.32, 4.32, 4.31]}, "r²SCAN+rVV10_structure": {"cell_A": [[3.966, 3.966, 0.0], [3.966, -3.966, 0.008], [-1.994, -1.972, -10.387]], "fractional_positions": {"Sr": "0.1871 0.4960 0.3822; 0.9954 0.5072 0.9883; 0.6950 0.9960 0.3822; 0.3205 0.0057 0.6352; 0.4928 0.0072 0.9883; 0.8147 0.5057 0.6352", "Ti": "0.4013 0.5117 0.8029; 0.9016 0.0117 0.8029", "Hf": "0.0972 0.9997 0.1941; 0.5969 0.4997 0.1941", "O": "0.1452 0.2497 0.8011; 0.1559 0.7497 0.8011; 0.3201 0.4918 0.6174; 0.4078 0.1896 0.1957; 0.6538 0.2432 0.8095; 0.1852 0.0024 0.3963; 0.7973 0.9918 0.6174; 0.0092 0.9934 0.9918; 0.2879 0.6896 0.1957; 0.6557 0.7432 0.8095; 0.7826 0.8096 0.1856; 0.9029 0.3096 0.1856; 0.7111 0.5024 0.3963; 0.4826 0.4934 0.9918"}}, "notes_on_the_results": {"doubts": ["In r²SCAN+rVV10 a field of 1 MV/cm seems to switch the cell to another polarisation or form, which may even lie slightly lower, so the permittivity between the fields includes that jump, and may not be reversible.", "In the LDA a field of 1 MV/cm polarises it over 50% more than its static permittivity would, so it's probably driven into or near another form, and may not come back.", "In r²SCAN+rVV10, PBEsol and the LDA the cell is polar, so its permittivity may be a frozen ferroelectric's, and far from that at room temperature."]}, "run_times": ["a search with the learned potential PET-MAD (24 atoms): 116 s on 16 vCPUs (AMD EPYC).", "PBEsol relaxation in VASP, 5 runs (24 atoms): 388 to 1,260 s each on 16 vCPUs (AMD EPYC, Intel Xeon).", "PBEsol forces on displaced atoms in VASP, 7 runs (24 atoms): 705 to 1,410 s each on 16 vCPUs (AMD EPYC, Intel Xeon).", "r²SCAN+rVV10 relaxation in VASP, 2 runs (24 atoms): 892 to 1,746 s each on 16 vCPUs (AMD EPYC, Intel Xeon).", "PBEsol permittivity and Born charges by perturbation theory in VASP, 2 runs (24 atoms): 1,320 to 1,930 s each on 16 vCPUs (Intel Xeon).", "r²SCAN+rVV10 forces on displaced atoms in VASP, 9 runs (24 atoms): 562 to 1,133 s each on 16 vCPUs (AMD EPYC, Intel Xeon).", "r²SCAN+rVV10 relaxation under constant forces in VASP, 5 runs (24 atoms): 1,007 to 2,261 s each on 16 vCPUs (AMD EPYC).", "r²SCAN+rVV10 levels on a fine mesh in VASP (24 atoms): 339 s on 16 vCPUs (Intel Xeon).", "PBEsol relaxation under constant forces in VASP, 2 runs (24 atoms): 369 to 610 s each on 16 vCPUs (AMD EPYC, Intel Xeon).", "PBEsol levels on a fine mesh in VASP, 2 runs (24 atoms): 186 to 194 s each on 16 vCPUs (AMD EPYC).", "LDA relaxation in VASP (24 atoms): 344 s on 16 vCPUs (Intel Xeon).", "LDA forces on displaced atoms in VASP, 3 runs (24 atoms): 608 to 829 s each on 16 vCPUs (AMD EPYC, Intel Xeon).", "LDA permittivity and Born charges by perturbation theory in VASP (24 atoms): 1,305 s on 16 vCPUs (AMD EPYC).", "LDA relaxation under constant forces in VASP, 2 runs (24 atoms): 557 to 769 s each on 16 vCPUs (AMD EPYC).", "LDA levels on a fine mesh in VASP (24 atoms): 148 s on 16 vCPUs (Intel Xeon).", "HSE06 single point in VASP (24 atoms): 1,226 s on 32 vCPUs (AMD EPYC).", "dielectric-dependent hybrid single point in VASP (24 atoms): 946 s on 32 vCPUs (AMD EPYC).", "r²SCAN+rVV10 permittivity and Born charges in finite fields in VASP (24 atoms): 2,701 s on 32 vCPUs (AMD EPYC)."]}